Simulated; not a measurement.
{"formula": "ZrOS", "space_group": "P2_13", "property": "pair of antisites", "of": {"defect": "O and S on each other's sites", "charge": 0}, "method": {"name": "r²SCAN supercell, relaxed in a fixed cell", "program": "dft", "known_error": "It wasn't checked against measurement; in our tests larger cells changed it by up to 0.52 eV, and may change it by more where the two atoms aren't neighbours or leave their sites."}, "notes": ["Two nearby atoms of unlike elements, from among O and S, were exchanged in a supercell of 96 atoms that repeats every 11.4 Å, and all atoms were relaxed in the fixed cell.", "Only the neutral defect was calculated, though in a crystal with a gap a charged one may cost less.", "The remaining notes are on the crystal's structure and ground state.", "The gap in r²SCAN is typically 20 to 30% too narrow, by our tests."], "values": {"energy_to_exchange_two_nearby_atoms_eV": 2.62}, "structure": {"cell": {"a": 5.723}, "sites": [["Zr", "4a", 0.3213, 0.3213, 0.3213], ["O", "4a", 0.905, 0.905, 0.905], ["S", "4a", 0.5821, 0.5821, 0.5821]], "relaxed_in": "r²SCAN", "starting_structure": "a measured one from the Crystallography Open Database"}, "ground_state": {"method": "r²SCAN", "program": "dft", "energy_above_hull_meV_per_atom": 0, "magnetic_order": "none"}, "notes_on_the_results": {"notes": ["The cheapest pair is O–S (3.11 Å), whose exchange takes 2.62 eV.", "The mean distance to the atoms that were nearest to each site goes from 2.09 to 2.46 Å with S on O's site (3 Zr) and from 2.70 to 2.55 Å with O on S's site (4 Zr, which end at 2.02 to 3.07 Å). Those atoms are each site's nearest before the swap, and needn't be so afterwards. The distances that shorten by 0.4 Å or more, to under 3.6 Å, are 1 O–Zr from 2.59 to 2.02 Å, 1 O–Zr from 2.74 to 2.10 Å, 1 S–Zr from 4.13 to 3.45 Å, 1 O–S from 3.57 to 3.17 Å and 1 O–O from 2.97 to 2.51 Å. In all, 1 S and 1 O move by 0.7 Å.", "The crystal's gap in r²SCAN is 2.85 eV, and the swap leaves no level deep in it, and no free electrons or holes. Its filled levels lie up to about 0.3 eV above the valence band.", "A learned potential (PET-OMat) gave DFT its first guesses, and found no other low minimum by pushing the atoms around this pair, leaving aside any in which it goes back. Also relaxed: O–S (2.97 Å), 0.24 eV higher; O–S (3.20 Å), 0.35 eV higher. The relaxation kept any symmetry that the pair has, which may be all that stops its atoms from going back.", "The remaining notes are on the crystal's structure and ground state.", "An estimate puts this formula's other structure higher. It rests on a stored DFT result in the DFT code's r²SCAN+rVV10, shifted by a fit to the scale of the DFT code's r²SCAN. Only the shift depends on a structure that a learned potential relaxed."]}, "run_times": {"this_property": ["The learned potential PET-OMat, relaxations of a supercell with an antisite pair (96 atoms, 3 defect positions): 63 s on 16 vCPUs (AMD EPYC).", "r²SCAN relaxation in a fixed cell, 4 runs (96 atoms, 4 k-points): from 20 s (5 steps) to 42 s (6 steps) on 16 vCPUs, summing to 2.0 min.", "r²SCAN single point, 7 runs (96 atoms): from 21 s (4 k-points, spin-polarised) to 89 s (3×3×3 k-mesh) on 16 vCPUs, summing to 5.5 min.", "r²SCAN single point, 2 runs (12 atoms): 5 s (32 k-points) and 9 s (6×6×6 k-mesh) on 4 vCPUs (AMD EPYC).", "Together these used 2.3 vCPU-hours.", "Its runs, timed or not, include those on the perfect crystal."]}}